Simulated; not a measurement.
{"formula": "LaRh4Sn6", "space_group": "I-42m", "property": "plasma frequency and Fermi velocity", "method": {"name": "r²SCAN", "program": "The DFT code and BoltzTraP2 26.3.1", "known_error": "In our tests on 28 metals, its plasma frequencies missed the measured ones by 13% in the median and were mostly too high, most of all in the magnets Fe and FeSn, at 1.7 and 2.6 times the measured."}, "notes": ["BoltzTraP2 interpolated the bands from 219 irreducible k-points. The sums over the Fermi surface are at 300 K, without spin–orbit coupling. The plasma frequency is Drude's, unscreened. All electrons are taken to have one mean free path λ, which isn't calculated. Correlations that make electrons heavier are left out."], "values": {"plasma_frequency_eV": 2.82, "rms_fermi_velocity_1e5_m_per_s": 4.45, "resistivity_times_mean_free_path_1e-16_ohm_m2": 28.5, "lowest_plasma_frequency_eV": 1.88, "highest_plasma_frequency_eV": 3.19, "resistivity_times_mean_free_path_along_best_axis_1e-16_ohm_m2": 23.0, "resistivity_times_mean_free_path_along_worst_axis_1e-16_ohm_m2": 54.5}, "structure": {"cell": {"a": 7.014, "c": 9.649}, "sites": [["La", "2a", 0, 0, 0], ["Rh", "8i", 0.1807, 0.1807, 0.417], ["Sn", "4c", 0, 0.5, 0], ["Sn", "8i", 0.1717, 0.1717, 0.6968]], "relaxed_in": "r²SCAN", "starting_structure": "a calculated one from the Open Quantum Materials Database"}, "ground_state": {"method": "r²SCAN", "program": "dft", "energy_above_hull_meV_per_atom": 0, "magnetic_order": "none"}, "notes_on_the_results": {"notes": ["The plasma frequency is 3.19 eV in the ab plane and 1.88 along c, with a root mean square of 2.82. On their own k-mesh, these sums have 0.33 states per eV and atom at the Fermi level.", "The resistivity times λ is 23.0 × 10⁻¹⁶ Ω m² in the ab plane and 54.5 along c, with a harmonic mean of 28.5."]}, "run_times": {"this_property": ["r²SCAN single point with band energies (11 atoms, 192 k-points, bands at 40 k-points): 26 s on 4 vCPUs (AMD EPYC).", "r²SCAN single point with band energies, 4 runs (11 atoms, 192 k-points): from 13 s (bands at 102 k-points) to 39 s (bands at 320 k-points) on 16 vCPUs (AMD EPYC), summing to 1.8 min.", "BoltzTraP2, band interpolation and Boltzmann transport, 3 runs (11 atoms, 4 bands): from 4 s (40 irreducible k-points) to 4 s (219 irreducible k-points) on 4 vCPUs (AMD EPYC), summing to 12 s.", "Together these used 31 vCPU-minutes."]}}